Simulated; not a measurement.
{"formula": "Cu2SbBr6", "space_group": "C2/m", "property": "magnetic ground state among collinear orders", "method": {"name": "r²SCAN+rVV10", "program": "dft", "known_error": "On oxides and halides that come out as metals without a U in our tests, it told rightly whether a magnet has a net moment or is an antiferromagnet in 25 of 44, and gave moments to 32 of 38 that have no magnetic order. Its competing phases and elements may have used any of our builds. Put on one zero, their energies agreed within 0.13 meV per atom in nine of ten, but about one magnetic run in fifty ended in another state."}, "notes": ["The moments are spins alone, and a site's is that within a sphere whose radius is about 0.4 of its atom's shortest bond.", "A label such as Br1 counts that element's sites, in the structure's order.", "The values with spin–orbit coupling rest on a further run, with no atom moved and the spins started along c. All the others leave it out.", "r²SCAN binds monovalent Cu in halides too weakly against divalent Cu and the metal, by 0.3 to 0.5 eV for each Cu atom in our tests against measurement. So it makes the real CuCl, CuBr and CuI unstable, and halides with less Cu too stable.", "Without a U, r²SCAN+rVV10 can turn an insulating oxide or halide with moments into a metal.", "r²SCAN+rVV10 can give a metal moments that are too large, or that the real one lacks, and can choose the wrong order."], "caution": "Some of these results are doubtful; see the notes after them.", "structure": {"cell": {"a": 14.796, "b": 3.907, "c": 9.159, "beta": 98.12}, "sites": [["Cu", "4i", 0.1977, 0, 0.3883], ["Sb", "2a", 0, 0, 0], ["Br", "4i", 0.039, 0, 0.3082], ["Br", "4i", 0.2132, 0, 0.6592], ["Br", "4i", 0.3652, 0, 0.0207]], "relaxed_in": "r²SCAN+rVV10", "starting_structure": "a calculated one from the Alexandria database"}, "values": {"magnetic_order": "ferromagnetic", "kind_of_order_is_decided_in_this_method": false, "net_moment_μB_per_formula_unit": 1.0, "magnetisation_T": 0.044, "site_moments_μB": {"Cu": 0.3, "Br1": 0.03, "Br2": 0.1}, "spin_polarisation_at_fermi_level_percent": -98, "whole_band_gap_of_the_insulating_spin_eV": 2.09, "with_spin_orbit": {"sizes_of_spin_moments_μB": {"Cu": 0.29}, "net_spin_moment_μB_per_formula_unit": 0.97}, "without_it_on_the_same_k_points": {"sizes_of_spin_moments_μB": {"Cu": 0.3}, "net_spin_moment_μB_per_formula_unit": 1.0}, "list_of_orders": [{"order": "parallel spins", "energy_meV_per_magnetic_atom": 0}, {"order": "spins opposed in none of the Cu–Cu pairs at 3.08 Å, none at 6.46 Å and all at 7.74 Å", "energy_meV_per_magnetic_atom": 0.8}, {"order": "spins opposed in none of the Cu–Cu pairs at 3.08 Å, all at 6.46 Å and all at 7.74 Å", "energy_meV_per_magnetic_atom": 0.9}, {"order": "spins opposed in none of the Cu–Cu pairs at 3.08 Å, all at 6.46 Å and none at 7.74 Å", "energy_meV_per_magnetic_atom": 1.3}]}, "ground_state": {"method": "r²SCAN+rVV10", "program": "dft", "energy_above_hull_meV_per_atom": 51}, "notes_on_the_results": {"notes": ["By their coarse meshes of k-points, the list's energies can be several meV off.", "The polarisation is averaged over about 0.1 eV, and is negative since it favours the minority spin.", "The crystal's relaxation moved far from the starting structure.", "The magnetic order is undecided, since the lowest states are too close to rank with confidence. One of them has opposed spins and no net moment, and the values are for another.", "This is the lowest state found from 17 collinear starts. The list's distances and energies, per Cu, are from rougher runs with fewer k-points, on the structure relaxed from parallel spins. With the full k-points, and relaxed only where that promised a gain, the best other state lies 1.1 meV per Cu higher. The list leaves out further states, from +17.0 up.", "It is a half-metal, with its gap in the majority spin."]}}